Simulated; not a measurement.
{"material": "amorphous B₅₀Y₂₉Mg₁₂Ti₉ oxide", "family": "silicate glasses and oxynitrides", "design": {"base": "B", "second": "Mg", "second_percent": 12, "third": "Ti", "third_percent": 9, "fourth": "Y", "fourth_percent": 29, "nitrogen": 0}, "nominal_atomic_percent": {"B": 20.12, "Mg": 4.83, "O": 59.76, "Ti": 3.62, "Y": 11.67}, "method": "One cell of this glass, which learned potentials quenched from the melt and DFT then relaxed. One cell's values scatter about the glass's. Springs kept the hot anions from pairing. So fast a quench leaves more disorder than a real glass has, and the composition may really crystallise or unmix. VASP then calculated the cells in r²SCAN+rVV10 at one k-point, without spin. A cell counts as relaxed if no force is over 0.15 eV/Å. A learned potential proposes how the ions follow a strain or a field, and directions in which it slides are pinned. That can leave one cell's modulus a fifth too high. The moduli are Voigt's averages, an upper bound. Neighbours are counted within 1.32 times the cation's usual distance to its three nearest anions, and their means are over the cations. The mean bond length averages each kind of bond's median. The formation energy is from the elements' crystals and molecules, whose runs had their own cutoff and k-meshes, with no correction. The electrons' responses are plain r²SCAN's. The spectrum is of independent electrons on a finer mesh, with the empty bands raised by HSE06's shift. Tauc's line is fitted where α is 30,000 to 100,000 per cm, and no gap is given where it ends well below the cells' lowest transitions. The index is at 633 nm, from ε∞ in a finite field, with that spectrum's dispersion.", "check_against_measurements": {"summary": "Against measurements on dense films and bulk glasses of oxides and oxynitrides, this method's mean error, and its root-mean-square error in a change, were: density 1% low and 5% (45 cases); Young's modulus 18% low and 21% (29 cases); index 1% high and 3% (34 cases); dielectric constant κ 3% low and 37% (76 cases); Tauc gap 13% low and 23% (31 cases, and 1 with no value). Over amorphous materials of all sorts, they were 1% high and 2% for 50 bond lengths, and 1% high and 13% for 53 coordination numbers. No formation energy or thermal conductivity was compared.", "properties": {"density": {"bar": "met", "least_change_taken_as_resolved": "12%"}, "Young's modulus": {"bar": "missed, with an error in a change of 21% (23% among films), against a bar of 11% and 64% for predicting no change", "least_change_taken_as_resolved": "26%"}, "refractive index": {"bar": "missed, with an error in a change of 4.1% among films, against a bar of 3.5% and 19% for predicting no change", "least_change_taken_as_resolved": "7%"}, "dielectric constant κ": {"bar": "missed, with an error in a change of 37% (45% among films), against a bar of 15% and 90% for predicting no change", "least_change_taken_as_resolved": "57%"}, "Tauc gap": {"bar": "missed, with an error in a change of 23%, against a bar of 9% and 39% for predicting no change", "least_change_taken_as_resolved": "26%"}, "mean bond length": {"bar": "missed, with an error in a change of 2.7% among films, against a bar of 2% and 22% for predicting no change", "least_change_taken_as_resolved": "4%"}, "mean coordination number": {"bar": "missed, with an error in a change of 13% (15% among films), against a bar of 10% and 69% for predicting no change", "least_change_taken_as_resolved": "17%"}}}, "atoms_in_the_cell": {"B": 20, "Mg": 5, "O": 61, "Ti": 4, "Y": 12}, "density_g_per_cm3": 3.664, "youngs_modulus_gpa": 100.964, "mean_coordination": 4.805, "mean_bond_length_angstrom": 1.954, "formation_energy_ev_per_atom": -3.131, "bulk_modulus_gpa": 77.859, "shear_modulus_gpa": 39.32, "failures": [], "structure_from_the_learned_potential": {"cubic_cell_side_angstrom": 10.518, "positions_angstrom": {"B": [[8.65, 9.942, 7.049], [3.066, 5.239, 6.502], [7.335, 7.839, 1.798], [1.045, 7.278, 0.22], [7.377, 6.806, 8.374], [6.476, 8.631, 7.092], [6.086, 6.061, 2.976], [6.872, 2.706, 8.801], [4.486, 10.236, 6.858], [5.385, 0.604, 9.099], [1.749, 7.856, 4.39], [6.029, 0.026, 3.4], [9.253, 5.121, 1.031], [9.767, 3.114, 5.501], [8.016, 6.977, 5.605], [3.477, 1.008, 1.036], [10.451, 3.186, 7.792], [10.45, 0.28, 5.563], [1.219, 9.287, 7.314], [9.341, 0.815, 0.744]], "Mg": [[9.404, 3.179, 3.036], [1.544, 10.065, 10.164], [3.69, 2.374, 6.201], [1.214, 4.811, 9.084], [8.686, 4.934, 9.103]], "O": [[5.27, 10.298, 10.118], [5.467, 2.928, 5.414], [9.107, 0.092, 5.901], [3.89, 7.844, 10.296], [4.4, 1.988, 1.347], [2.108, 9.594, 8.334], [4.214, 7.802, 2.443], [8.304, 0.152, 0.147], [0.833, 3.069, 2.641], [3.005, 2.195, 4.123], [9.093, 7.608, 5.092], [4.955, 8.901, 6.869], [10.11, 4.543, 7.837], [0.316, 0.925, 4.463], [2.929, 4.185, 5.667], [4.904, 4.492, 10.196], [6.77, 5.604, 8.389], [1.192, 6.789, 1.49], [0.134, 4.061, 5.011], [8.631, 2.789, 4.814], [5.713, 5.522, 4.166], [0.652, 2.733, 8.813], [7.568, 3.401, 9.739], [5.879, 1.901, 9.464], [5.803, 9.9, 4.548], [1.259, 6.577, 4.535], [3.678, 3.006, 8.116], [0.947, 10.237, 6.328], [4.201, 6.059, 6.544], [5.977, 9.999, 2.163], [2.699, 1.336, 10.437], [0.124, 0.537, 0.498], [2.883, 8.358, 4.976], [10.034, 2.474, 6.707], [6.53, 8.007, 0.721], [8.746, 6.857, 8.511], [5.088, 0.559, 7.778], [1.043, 8.747, 3.61], [10.121, 4.612, 0.101], [6.702, 3.421, 1.806], [6.786, 7.599, 6.009], [6.915, 7.17, 2.991], [9.021, 1.928, 1.498], [2.077, 5.56, 7.401], [5.523, 5.611, 1.824], [7.059, 2.762, 7.489], [6.427, 1.362, 3.429], [3.235, 10.339, 1.667], [9.353, 9.628, 8.1], [1.73, 6.587, 9.752], [9.368, 5.102, 2.376], [0.363, 8.412, 10.445], [7.242, 9.844, 6.916], [8.136, 5.647, 5.869], [1.005, 7.962, 7.119], [3.092, 4.609, 2.914], [8.629, 8.224, 1.748], [2.413, 4.054, 10.496], [8.092, 5.681, 0.458], [6.704, 8.031, 8.373], [3.665, 0.324, 6.004]], "Ti": [[4.744, 8.812, 1.045], [3.78, 3.024, 9.828], [1.91, 3.697, 3.94], [6.522, 4.6, 0.505]], "Y": [[6.698, 1.303, 1.1], [3.287, 5.95, 1.108], [3.052, 7.516, 8.169], [0.745, 2.645, 0.529], [2.289, 0.014, 4.166], [6.165, 4.78, 6.406], [7.047, 1.358, 5.625], [4.933, 3.318, 3.307], [4.922, 7.811, 4.661], [10.493, 6.159, 6.332], [8.7, 8.628, 9.95], [10.079, 7.202, 3.039]]}}, "structure_relaxed_by_dft": {"cubic_cell_side_angstrom": 10.524, "positions_angstrom": {"B": [[8.677, 9.964, 7.027], [3.081, 5.229, 6.517], [7.347, 7.844, 1.785], [1.059, 7.31, 0.195], [7.393, 6.82, 8.402], [6.493, 8.644, 7.103], [6.091, 6.076, 2.974], [6.874, 2.697, 8.819], [4.491, 10.233, 6.859], [5.356, 0.599, 9.121], [1.767, 7.836, 4.412], [6.039, 0.007, 3.403], [9.255, 5.121, 1.045], [9.768, 3.101, 5.521], [8.036, 6.983, 5.61], [3.47, 1.016, 1.109], [10.453, 3.16, 7.811], [10.466, 0.271, 5.504], [1.249, 9.279, 7.241], [9.278, 0.848, 0.671]], "Mg": [[9.381, 3.18, 3.04], [1.447, 10.155, 9.98], [3.688, 2.369, 6.22], [1.222, 4.8, 9.088], [8.685, 4.931, 9.122]], "O": [[5.172, 10.322, 10.156], [5.461, 2.937, 5.437], [9.121, 0.086, 5.857], [3.912, 7.817, 10.315], [4.387, 2.037, 1.341], [2.154, 9.603, 8.254], [4.225, 7.811, 2.46], [8.219, 0.186, 0.099], [0.813, 3.085, 2.655], [3.005, 2.204, 4.12], [9.115, 7.616, 5.098], [4.975, 8.899, 6.875], [10.105, 4.523, 7.852], [0.335, 0.917, 4.406], [2.953, 4.183, 5.67], [4.899, 4.459, 10.208], [6.779, 5.615, 8.396], [1.182, 6.827, 1.474], [0.141, 4.05, 5.051], [8.629, 2.789, 4.822], [5.721, 5.536, 4.17], [0.661, 2.714, 8.833], [7.556, 3.404, 9.762], [5.888, 1.88, 9.477], [5.821, 9.876, 4.55], [1.262, 6.557, 4.543], [3.648, 2.966, 8.151], [0.956, 10.229, 6.27], [4.221, 6.051, 6.572], [6.027, 9.991, 2.159], [2.661, 1.29, 10.511], [0.039, 0.564, 0.356], [2.904, 8.332, 5.004], [10.029, 2.447, 6.724], [6.529, 8.004, 0.708], [8.765, 6.858, 8.557], [5.077, 0.54, 7.798], [1.066, 8.736, 3.632], [10.116, 4.613, 0.102], [6.712, 3.448, 1.843], [6.809, 7.598, 6.032], [6.934, 7.177, 2.985], [9.002, 1.934, 1.488], [2.087, 5.547, 7.414], [5.51, 5.622, 1.828], [7.061, 2.758, 7.503], [6.393, 1.362, 3.449], [3.298, 10.4, 1.834], [9.393, 9.673, 8.083], [1.737, 6.582, 9.748], [9.39, 5.109, 2.392], [0.399, 8.454, 10.396], [7.261, 9.86, 6.913], [8.158, 5.648, 5.876], [1.015, 7.951, 7.095], [3.083, 4.612, 2.914], [8.646, 8.227, 1.719], [2.4, 4.049, 10.523], [8.082, 5.67, 0.479], [6.737, 8.058, 8.391], [3.693, 0.326, 5.984]], "Ti": [[4.765, 8.809, 1.052], [3.76, 3.005, 9.867], [1.903, 3.696, 3.952], [6.51, 4.614, 0.527]], "Y": [[6.669, 1.336, 1.124], [3.276, 5.96, 1.116], [3.068, 7.509, 8.173], [0.723, 2.652, 0.554], [2.341, 0.0, 4.133], [6.183, 4.79, 6.406], [7.042, 1.371, 5.636], [4.917, 3.338, 3.332], [4.942, 7.806, 4.683], [10.506, 6.139, 6.339], [8.733, 8.675, 9.94], [10.096, 7.228, 3.04]]}}, "run_times": ["melt and quench on the learned potential PET-MAD-S 1.6 (with VASP's single points, to correct its pressure), 6 runs (99 to 102 atoms): 5,230 to 7,485 s each on 4 vCPUs (AMD EPYC).", "r²SCAN+rVV10 relaxation in VASP, 6 runs (99 to 102 atoms): 316 to 1,251 s each on 16 vCPUs (AMD EPYC).", "r²SCAN response to a field in VASP, 4 runs (99 to 102 atoms): 980 to 2,741 s each on 16 vCPUs (AMD EPYC).", "r²SCAN+rVV10 force constants in VASP, 4 runs (99 to 102 atoms): 330 to 739 s each on 16 vCPUs (AMD EPYC, Intel Xeon).", "r²SCAN+rVV10 elastic constants in VASP, 6 runs (99 to 102 atoms): 673 to 1,253 s each on 16 vCPUs (AMD EPYC).", "HSE06 levels in VASP, 4 runs (99 to 102 atoms): 224 to 325 s each on 16 vCPUs (AMD EPYC).", "r²SCAN optical spectrum in VASP, 4 runs (99 to 102 atoms): 298 to 660 s each on 16 vCPUs (AMD EPYC, Intel Xeon)."]}